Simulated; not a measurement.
{"formula": "In2USnSe4", "space_group": "P2/m", "property": "magnetic ground state among collinear orders", "method": {"name": "r²SCAN+rVV10", "program": "dft", "known_error": "On compounds of Ce, Yb and the actinides in our tests, it told rightly whether a magnet has a net moment or is an antiferromagnet in 29 of 41, and gave moments to 30 of 43 that have no magnetic order. Its competing phases and elements may have used any of our builds. Put on one zero, their energies agreed within 0.13 meV per atom in nine of ten, but about one magnetic run in fifty ended in another state."}, "notes": ["The moments are spins alone, and a site's is that within a sphere whose radius is about 0.4 of its atom's shortest bond.", "A label such as Se1 counts that element's sites, in the structure's order.", "The values with spin–orbit coupling rest on a further run, with no atom moved and the spins started along c. All the others leave it out. A small change in an actinide's spin doesn't show that the coupling matters little.", "A partly filled 5f shell has several states in r²SCAN, and a calculation can end in one that is up to 0.1 eV per atom above the lowest, with another gap and another ranking of the magnetic orders. In our tests, r²SCAN's volumes for metals with moments on uranium ran from 4% too small to 7% too large.", "The moments on uranium are the spins alone, without the orbital moment, which opposes the spin and is usually as large or larger. The real moments on uranium, and their order, may be quite different, and in many such metals they vanish.", "r²SCAN puts the filled 5f levels of uranium too high and the empty ones too low, so the real gap may be much wider than r²SCAN's.", "The ground state's two gaps alone don't show whether spin–orbit coupling has inverted the bands."], "caution": "Some of these results are doubtful; see the notes after them.", "values": {"magnetic_order": "antiferromagnetic", "kind_of_order_is_decided_in_this_method": true, "net_moment_μB_per_formula_unit": 0.0, "site_moments_μB": {"U": [2.06, -2.06], "Se1": [0.04, -0.04], "Se2": [0.05, -0.05]}, "with_spin_orbit": {"sizes_of_spin_moments_μB": {"U": 1.93}}, "without_it_on_the_same_k_points": {"sizes_of_spin_moments_μB": {"U": 2.06}}, "list_of_orders": [{"order": "the ground state's order (spins opposed in none of the U–U pairs at 4.23 Å, none at 7.35 Å and all at 7.81 Å)", "energy_meV_per_magnetic_atom": -4.8}, {"order": "spins opposed in none of the U–U pairs at 4.23 Å, all at 7.35 Å and none at 7.81 Å", "energy_meV_per_magnetic_atom": -4.0}, {"order": "spins opposed in none of the U–U pairs at 4.23 Å, all at 7.35 Å and all at 7.81 Å", "energy_meV_per_magnetic_atom": -3.0}, {"order": "parallel spins", "energy_meV_per_magnetic_atom": 0}, {"order": "spins opposed in all of the U–U pairs at 4.23 Å, all at 7.35 Å and none at 7.81 Å", "energy_meV_per_magnetic_atom": 4.9}]}, "structure": {"cell": {"a": 7.347, "b": 4.227, "c": 7.812, "beta": 107.64}, "sites": [["In", "1a", 0, 0, 0], ["In", "1e", 0.5, 0.5, 0], ["U", "1f", 0, 0.5, 0.5], ["Sn", "1g", 0.5, 0, 0.5], ["Se", "2m", 0.2257, 0, 0.714], ["Se", "2n", 0.2415, 0.5, 0.2828]], "relaxed_in": "r²SCAN+rVV10", "starting_structure": "a calculated one from the Alexandria database"}, "ground_state": {"method": "r²SCAN+rVV10", "program": "dft", "energy_above_hull_meV_per_atom": 134}, "notes_on_the_results": {"notes": ["By their coarse meshes of k-points, the list's energies can be several meV off.", "Spins are parallel out to 7.35 Å, and opposed in all of the U–U pairs at 7.81 Å and in none at 8.45 Å. The spins form alternating (001) layers, 7.4 Å apart.", "This is the lowest state found from nine collinear starts. The list's distances and energies, per U, are from rougher runs with fewer k-points, on the structure relaxed from parallel spins. With the two compared states relaxed and with the full k-points, this state lies 5.0 meV per U below parallel spins. The list leaves out further states, from +5.2 up."]}}